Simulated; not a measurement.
{"formula": "Pd7P3", "space_group": "R-3", "property": "electron–phonon coupling and superconductivity", "method": {"name": "Harmonic phonons and their coupling to the electrons by linear response in PBEsol, without spin–orbit coupling, and then the isotropic Eliashberg equations, with an assumed μ* of 0.13, the conventional value (arXiv:cond-mat/9604124), which we take at the phonons' root mean square energy", "program": "dft", "known_error": "In our tests on 33 superconductors, which were without spin–orbit coupling, it missed the measured transition temperatures by a factor of about two on average, and 19 values of λ that are inferred from experiment by a factor of 1.4."}, "notes": ["The mesh of phonons stands for a supercell 12 Å wide. The electrons' smearing of 0.4 eV, with which the phonons were calculated, can hide a weak charge-density wave. For the sums over the Fermi surface, the phonons and their coupling were interpolated onto a much denser mesh.", "Our own script gets the gap at 0 K, which is Δ and not 2Δ, from the isotropic transition by Mitrović's fit, the coherence length from that gap, and the penetration depth from λ and the plasma energy, as means over directions for a crystal without defects.", "It's in PBEsol since the DFT code's linear response in r²SCAN, as we've set it up, could have outlasted the time that we give a run."], "caution": "Some of these results are doubtful; see the notes after them.", "structure": {"cell": {"a": 11.984, "c": 7.126}, "sites": [["Pd", "6c", 0, 0, 0.1989], ["Pd", "18f", 0.0307, 0.2364, 0.3818], ["Pd", "18f", 0.072, 0.5736, 0.6516], ["P", "18f", 0.0089, 0.1931, 0.7177]], "relaxed_in": "r²SCAN", "starting_structure": "a calculated one from the Materials Project"}, "values": {"electron_phonon_coupling_lambda": 0.51, "lambda_by_the_element_that_moves": {"Pd": 0.43, "P": 0.07}, "three_lowest_branches_share_of_lambda_percent": 26, "most_strongly_coupled_share_of_the_zone_that_gives_half_of_lambda_percent": 46, "superconducting_temperature_K": 0.75, "superconducting_temperature_at_other_mu_star_K": {"0.10": 1.3, "0.16": 0.41}, "superconducting_temperature_anisotropic_K": 0.79, "superconducting_temperature_by_mcmillans_formula_K": 0.91, "superconducting_temperature_by_allen_and_dynes_formula_K": 0.93, "superconducting_gap_meV": 0.11, "london_penetration_depth_nm": 82, "coherence_length_nm": 450, "sommerfeld_coefficient_with_phonon_enhancement_mJ_per_K2_per_mol_of_formula_units": 12, "states_of_both_spins_at_fermi_level_per_eV_per_atom": 0.34, "plasma_energy_eV": 3.0, "root_mean_square_fermi_speed_1e6_m_per_s": 0.37, "coupling_weighted_logarithmic_mean_phonon_energy_meV": 9.8, "coupling_weighted_root_mean_square_phonon_energy_meV": 16, "lambda_times_mean_square_phonon_energy_meV2": 130, "phonon_energy_below_which_half_of_lambda_lies_meV": 9.1, "highest_phonon_energy_meV": 52}, "measured": ["Measured: superconducting temperature 1 K (β, rhombohedral).", "Measured: superconducting temperature 1 K (rhombohedral, high-temperature form)."], "ground_state": {"method": "r²SCAN", "program": "dft", "energy_above_hull_meV_per_atom": 5, "magnetic_order": "none"}, "notes_on_the_results": {"notes": ["The values aren't for the structure given, but for the one to which it relaxes again in PBEsol, where its volume is 2.6% smaller.", "The anisotropic transition temperature is from equations that let the gap vary over the Fermi surface, and follow the density of states away from the Fermi level. At a quarter of that temperature, the middle 90% of the states at the Fermi level have gaps of 0.095 to 0.148 meV, a spread of 46% of their mean. With a transition under 1 K, that spread is unsure, and isn't among the values.", "With an eighth of the points on the mesh for the Fermi surface, λ comes out 1% higher, and the transition within 0.1 K. The full mesh's density of states is within 3% of the converged one. The phonons' own mesh wasn't refined. At q = (0.5, 0, 0.5) and q = (0.5, 0.5, 0) in the reciprocal axes of the cell that is given, where a distortion would double the primitive cell, the phonons are merely interpolated, so an instability there could be missed.", "The remaining notes are on the crystal's structure and ground state.", "The crystal's relaxation began in space group R3 with 20 atoms in the primitive cell, and ended within 0.03 Å of the higher symmetry of space group R-3."]}, "run_times": {"this_property": ["PBEsol single point (20 atoms, 32 k-points): 14 s on 4 vCPUs (Intel Xeon).", "PBEsol single point (20 atoms, 7×7×7 k-mesh): 19 s on 16 vCPUs (Intel Xeon).", "PBEsol relaxation (20 atoms, 160 k-points, 7 steps): 25 s on 16 vCPUs (Intel Xeon).", "PBEsol DFPT electron–phonon coupling with its ground state, Boltzmann resistivity and Eliashberg equations (20 atoms, 108 k-points, 4-point q-mesh, 2,048-point fine k- and q-mesh): 2.9 h on 60 vCPUs (Intel Xeon).", "Together these used 176 vCPU-hours."]}}